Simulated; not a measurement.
{"formula": "LaBiO4", "space_group": "C2/c", "property": "point defect", "of": {"defect": "Zr on La's site"}, "method": {"name": "r²SCAN supercell at one k-point, searched from several starting structures in PBEsol, relaxed in VASP, given its energies by single points in our DFT code, corrected for its size, and set against HSE06's band edges", "program": "VASP 6.6.1 for the supercells' structures, with our DFT code for their energies, our DFT code for the band edges and the permittivity, and pydefect 0.10.1 for the correction", "known_error": "Twenty donors' levels were 0.15 eV from measured ones on average, but the seven deeper than 0.1 eV were 0.4 off and the worst 1.4; formation energies were 0.5 eV off for Schottky and Frenkel pairs, nearly all in halides, and a like calculation of neutral oxygen vacancies was 0.8 eV off. All those tests but the oxygen vacancies' had VASP's energies for the supercells, and not our DFT code's. The cells weren't relaxed again in our DFT code, which would usually change the energies only slightly."}, "notes": ["Charges from +1 to −1 were calculated, in a supercell of 60 atoms whose images lie 10.5 Å apart. There, at one mean-value k-point, away from Γ, VASP relaxed eleven defect structures with PBEsol, and then, with r²SCAN, the best at each charge that the defect held. A relaxation stops, often at its first step in the second functional, once it is predicted to gain under 4 meV more in the first or 8 meV in the second, and that gain is counted. One that runs out of steps may have up to 50 meV left. The size correction (after Kumagai and Oba) uses a static permittivity of 14 to 22 by axis.", "Where Zr has a partly filled d or f shell, its levels are less sure, since r²SCAN misplaces such a shell.", "Each charge's spin was chosen at a k-point that splits degenerate levels, and in PBEsol unless another came close there, so a higher one may be the true one. Only the nearest neighbours are listed, so longer bonds may be left out. In such a compound of Bi, HSE06's gap may be too wide as well as too narrow, and the levels' depths err with it. The edges' error also passes into the formation energies of charged states, and of those with a shallow or localised carrier.", "The remaining notes are on the crystal's structure and ground state.", "The gap in r²SCAN is typically 20 to 30% too narrow, by our tests."], "caution": "Some of these results are doubtful; see the notes after them.", "structure": {"cell": {"a": 7.433, "b": 11.575, "c": 5.333, "beta": 128.98}, "sites": [["La", "4e", 0, 0.139, 0.25], ["Bi", "4e", 0, 0.5952, 0.25], ["O", "8f", 0.159, 0.2882, 0.6624], ["O", "8f", 0.2306, 0.4706, 0.2215]], "relaxed_in": "r²SCAN", "starting_structure": "a calculated one from the Open Quantum Materials Database"}, "values": {"host_band_gap_eV": 2.45, "stable_charges": null, "transition_levels": [{"charges": "+1/0", "above_valence_band_eV": null, "below_conduction_band_eV": null}], "formation_energy_with_fermi_level_at_valence_band_top_eV": {"+1": -0.55, "0": null}, "formation_energy_with_fermi_level_in_mid_gap_eV": 0.68, "growth_for_these_energies": {"chemical_potentials_from_elements_at_0_K_eV": {"Zr": -11.27, "La": -9.64}, "in_equilibrium_with": ["solid BiO₂ from the Materials Project", "solid La₃BiO₇ from Alexandria", "solid La₂Zr₂O₇ from the Materials Project"]}}, "ground_state": {"method": "r²SCAN", "program": "our DFT code", "energy_above_hull_meV_per_atom": 18, "magnetic_order": "none"}, "notes_on_the_results": {"notes": ["Aligned by the mean electrostatic potential, HSE06's valence-band top lies 0.79 eV below r²SCAN's, and its conduction-band bottom 0.27 eV above r²SCAN's, whose gap is 1.40 eV with the supercell's settings. These values leave out spin–orbit coupling, which widens the ground state's gap by 0.03 eV. Unless it is said below, a deep level stays put while those edges move, so its depth changes by that edge's shift.", "The formation energies and levels are from single points in our DFT code with r²SCAN, at the same k-point, on the structures that VASP relaxed: the perfect cell's and the defect's at charges of +1, 0 and −1. The elements' energies are our DFT code's too, as the chemical potentials are. The structures, the spins, the orbitals that decide which states count and the trapped electron's binding are VASP's. So are r²SCAN's own gap and band edges above.", "The level (+1/0) isn't settled: at a charge of 0, the search for a trapped electron found only one that has at most a quarter of its orbital on any one atom, and whose depth this method can't give. Such a carrier can still be a small polaron that one atom shares with its neighbours. By r²SCAN or r²SCAN+rVV10, with the self-interaction taken out, most that we examined had over two thirds of their orbital on seven atoms. Whatever that state's energy, the charges +1 and −1 cross 2.18 eV above the valence-band top and 0.28 eV below the conduction-band bottom, so the donor level is at least that deep.", "At a charge of +1, it has 8 O at 2.14 to 2.70 Å, where La had 8 O at 2.42 to 2.73 Å. At a charge of −1, it has 8 O at 1.96 to 2.79 Å, where La had 8 O at 2.42 to 2.73 Å.", "By these energies the crystal can't form from O₂ at 1000 K and 1 bar (−1.10 eV for O), so the growth that needs the least of that gas is taken, whether or not it is the best.", "These further numbers aren't settled. A state at a charge of 0 isn't counted, since a carrier might trap itself more deeply. If it is counted, then by r²SCAN's own states, at +1, 0 and −1, the metastable (+1/0) lies 0.18 eV below the conduction-band bottom. At a charge of 0 the search for a trapped electron found one that is bound by 0.47 eV, but only 22% of it lies on its leading atom. The distortion that traps the electron costs 0.79 eV, so that its light would peak at 1.20 eV.", "Whether a charge more negative than 0 is stable isn't known, since that turns on an energy that this method can't give.", "These numbers aren't settled, and are only for information. The charges that came out stable are +1 and −1. With the Fermi level at the valence-band top, the formation energy came out at 1.89 eV or less at a charge of 0 and 3.81 eV at −1. A bound isn't a run's energy, but that of the next charge with a weakly bound carrier added. Counted from the valence-band top, the runs put the level (+1/−1) at 2.17 eV.", "With the Fermi level less than 0.55 eV above the valence-band top its energy is below zero, so it would form until it had pushed the Fermi level back.", "The remaining notes are on the crystal's structure and ground state.", "The crystal lies 18 meV per atom above another structure of this formula, one from our own calculations in space group P2_1/c."]}, "run_times": {"this_property": ["Our DFT code, r²SCAN single point, 5 runs: from 10 s (12 atoms, 48 k-points) to 73 s (60 atoms, 1 k-point, spin-polarised) on 4 vCPUs, summing to 3.8 min.", "Our DFT code, HSE06 single point with band energies (12 atoms, 90 k-points, bands at 1 k-point): 98 s on 16 vCPUs (AMD EPYC).", "Our DFT code, r²SCAN single point with band energies (12 atoms, 128 k-points, bands at 4 k-points): 13 s on 4 vCPUs (AMD EPYC).", "Our DFT code, r²SCAN DFPT Γ-point phonons, permittivity and Born charges with their ground state (12 atoms, 90 k-points, further k-points of its own for the field's response): 91 s on 16 vCPUs (AMD EPYC).", "pydefect, finite-size charge corrections, 18 runs: 2 to 4 s each on 4 vCPUs, summing to 48 s.", "Its runs, timed or not, include those on the perfect crystal, and any on an element, but not those behind its hull of competing phases."]}}